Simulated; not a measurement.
{"formula": "ScRh6Ge4", "space_group": "P-6m2", "property": "plasma frequency and Fermi velocity", "method": {"name": "r²SCAN", "program": "The DFT code and BoltzTraP2 26.3.1", "known_error": "In our tests on 28 metals, its plasma frequencies missed the measured ones by 13% in the median and were mostly too high, most of all in the magnets Fe and FeSn, at 1.7 and 2.6 times the measured."}, "notes": ["BoltzTraP2 interpolated the bands from 273 irreducible k-points. The sums over the Fermi surface are at 300 K, without spin–orbit coupling. The plasma frequency is Drude's, unscreened. All electrons are taken to have one mean free path λ, which isn't calculated. Correlations that make electrons heavier are left out."], "values": {"plasma_frequency_eV": 2.96, "rms_fermi_velocity_1e5_m_per_s": 3.8, "resistivity_times_mean_free_path_1e-16_ohm_m2": 23.4, "lowest_plasma_frequency_eV": 2.69, "highest_plasma_frequency_eV": 3.44, "resistivity_times_mean_free_path_along_best_axis_1e-16_ohm_m2": 18.7, "resistivity_times_mean_free_path_along_worst_axis_1e-16_ohm_m2": 26.7}, "structure": {"cell": {"a": 7.16, "c": 3.732}, "sites": [["Sc", "1a", 0, 0, 0], ["Rh", "3j", 0.5337, 0.4663, 0], ["Rh", "3k", 0.1962, 0.8038, 0.5], ["Ge", "1c", "1/3", "2/3", 0], ["Ge", "3k", 0.8058, 0.1942, 0.5]], "relaxed_in": "r²SCAN", "starting_structure": "a calculated one, made by putting other elements into a structure from the Materials Project or the Crystallography Open Database and relaxing it with the learned potential PET-OMat"}, "ground_state": {"method": "r²SCAN", "program": "dft", "energy_above_hull_meV_per_atom": 0, "magnetic_order": "none"}, "notes_on_the_results": {"notes": ["The plasma frequency is 2.69 eV in the ab plane and 3.44 along c, with a root mean square of 2.96. On their own k-mesh, these sums have 0.35 states per eV and atom at the Fermi level.", "The resistivity times λ is 26.7 × 10⁻¹⁶ Ω m² in the ab plane and 18.7 along c, with a harmonic mean of 23.4."]}, "run_times": {"this_property": ["r²SCAN single point with band energies (11 atoms, 396 k-points, bands at 56 k-points): 28 s on 4 vCPUs (AMD EPYC).", "r²SCAN single point with band energies, 4 runs (11 atoms, 396 k-points): from 11 s (bands at 120 k-points) to 27 s (bands at 320 k-points) on 16 vCPUs (AMD EPYC), summing to 82 s.", "BoltzTraP2, band interpolation and Boltzmann transport, 3 runs (11 atoms, 6 bands): from 3 s (56 irreducible k-points) to 4 s (273 irreducible k-points) on 4 vCPUs (AMD EPYC), summing to 10 s.", "Together these used 24 vCPU-minutes."]}}